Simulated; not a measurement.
{"formula": "CaBeB14", "space_group": "Imma", "property": "band gap", "method": {"name": "HSE06, without phonons or spin–orbit coupling, but for the values that name the coupling", "program": "dft", "known_error": "In our tests on 150 semiconductors to which it gave 1 to 4 eV, HSE06 missed the measured gap by 0.3 eV on average, and was up to about 1 eV too narrow in ionic ones."}, "notes": ["HSE06's band edges were sought on its k-mesh, at points where the ground state's bands lie at or near their edges, and where its own levels pointed to a narrower gap. So a place that symmetry doesn't fix is usually taken from those bands, and is only rough.", "Coordinates of k are in the reciprocal axes of the conventional cell."], "structure": {"cell": {"a": 5.749, "b": 10.359, "c": 8.231}, "sites": [["Ca", "4e", 0, 0.25, 0.641], ["Be", "4c", 0.25, 0.25, 0.25], ["B", "8h", 0, 0.0896, 0.1678], ["B", "8h", 0, 0.1554, 0.3647], ["B", "8h", 0, 0.1655, 0.9684], ["B", "16j", 0.1615, 0.0581, 0.8396], ["B", "16j", 0.2463, 0.0806, 0.4529]], "relaxed_in": "r²SCAN", "starting_structure": "a calculated one from the Alexandria database"}, "values": {"band_gap_eV": 1.42, "gap_type": "indirect", "valence_top_at": "near k = (0, 0, 0.44)", "conduction_bottom_at": "zone-boundary point k = (0.5, 0, 0.5)", "least_direct_gap_eV": 1.97, "least_direct_gap_at": "zone-boundary point k = (0.5, 0, 0.5)", "band_gap_with_spin_orbit_eV": 1.42}, "ground_state": {"method": "r²SCAN", "program": "dft", "energy_above_hull_meV_per_atom": 1, "band_gap_eV": 0.91, "magnetic_order": "none"}, "notes_on_the_results": {"notes": ["Spin–orbit coupling doesn't change the gap in r²SCAN on this structure, and so is taken not to change HSE06's."]}, "run_times": {"this_property": ["HSE06 single point with band energies (32 atoms, 75 k-points, bands at 4 k-points): 34 s on 16 vCPUs (Intel Xeon).", "r²SCAN+SOC single point with band energies (32 atoms, 72 k-points, with a search for the band edges over many further k-points): 40 s on 16 vCPUs (Intel Xeon).", "Together these used 20 vCPU-minutes.", "Of these, the runs added for a study of the band edges with spin–orbit coupling (methods run: r²SCAN+SOC) used 11 vCPU-minutes.", "A calculation may also rest on runs that weren't added for it."]}}